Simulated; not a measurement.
{"formula": "Er3Al5O12", "space_group": "Ia-3d", "property": "relaxed structure and ground state", "method": {"name": "vdW-DF2", "program": "VASP 6.6.1", "in_general": "The crystal is relaxed with density functional theory in VASP, a plane-wave PAW code, using vdW-DF2, a nonlocal van der Waals functional, with spin. DFT starts from a learned potential's guess (PET-MAD or PET-OMat) where that lies near the starting structure, and from the starting structure too where the guess goes far. A few collinear magnetic orders are tried wherever a moment survives, and the relaxation keeps the starting symmetry unless such an order lowers it. All this is at 0 K, for perfectly ordered crystals, without zero-point energy, spin–orbit coupling or a Hubbard U. VASP gives the energies, forces and stresses, and our own optimiser moves the atoms and the cell, with the stress corrected for the finite cutoff.", "caveats": ["Holding 4f in the core can leave false steps in formation energy against La and Lu, which keep it in the valence. We haven't measured them in vdW-DF2. A frozen 4f shell overstates the lanthanides' contraction. In our r²SCAN tests against measured cells, insulators' volumes were typically 2% too large with Pr or Nd and 1 to 2% too small with Dy to Tm, against 0.5% too large with Y, La or Lu.", "Our PAW files hold the 4f electrons of Er in the core, as those of a trivalent ion, so its 4f moments and levels are left out unless a method treats that shell by name."]}, "notes": ["Er is calculated as trivalent, with its 4f electrons held in the core, so their moment and levels are left out.", "Holding 4f in the core can leave false steps in formation energy against La and Lu, which keep it in the valence. We haven't measured them in vdW-DF2. A frozen 4f shell overstates the lanthanides' contraction. In our r²SCAN tests against measured cells, insulators' volumes were typically 2% too large with Pr or Nd and 1 to 2% too small with Dy to Tm, against 0.5% too large with Y, La or Lu."], "values": {"volume_Å3_per_atom": 11.35, "density_g_per_cm3": 6.06, "formation_energy_eV_per_atom": -3.662, "band_gap_eV": 4.75, "least_direct_gap_eV": 4.75, "magnetic_order_without_4f_moments": "none"}, "structure": {"cell": {"a": 12.202}, "sites": [["Er", "24c", 0.125, 0, 0.25], ["Al", "16a", 0, 0, 0], ["Al", "24d", 0.375, 0, 0.25], ["O", "96h", 0.0302, 0.0506, 0.6494]], "relaxed_in": "vdW-DF2", "starting_structure": "a measured one from the Crystallography Open Database", "before_relaxation": {"space_group": "Ia-3d", "cell": {"a": 11.983}, "sites": [["Er", "24c", 0.125, 0, 0.25], ["Al", "16a", 0, 0, 0], ["Al", "24d", 0.375, 0, 0.25], ["O", "96h", 0.0303, 0.051, 0.649]]}}, "measured": ["Measured at 295 K: a = 11.983 Å (Dobrzycki et al., Inorganic Chemistry, 2004; COD 4312132). The relaxed volume is 5.6% larger. In the measured cell, the relaxed fractional coordinates put every atom within 0.01 Å of its measured place."], "notes_on_the_results": {"notes": ["Relaxed Er₃Al₅O₁₂: space group Ia-3d, 80 atoms in the primitive cell, 11.35 Å³ per atom, 6.06 g/cm³", "Neighbours: Er has 8 O (4 at 2.34 and 4 at 2.48 Å). Al1 has 6 O at 1.96 Å [AlO₆ octahedron, angles 87 to 93°]. Al2 has 4 O at 1.80 Å [AlO₄ tetrahedron, angles 100 to 114°]. O has 2 Al at 1.80 and 1.96 Å (130° apart) and 2 Er at 2.34 and 2.48 Å. The shortest Er–Al distance is 3.05 Å, Al–Al 3.41 Å and Er–Er 3.74 Å.", "Formation energy: −3.662 eV per atom, from hcp Er (space group P6_3/mmc), fcc Al (space group Fm-3m) and O₂ molecules.", "Magnetism: no moments survive from a start with parallel spins. Er's 4f moment is left out, since its 4f electrons are held in the core.", "Band gap (vdW-DF2): 4.75 eV, direct, at Γ."]}, "run_times": {"this_calculation": ["The learned potential PET-OMat, first guess at the structure, which DFT may not use (80 atoms): 11 s on 4 vCPUs (Intel Xeon).", "VASP, vdW-DF2 single point, 2 runs (80 atoms): 5.8 min (3×3×3 k-mesh) and 7.5 min (2×2×2 k-mesh, spin-polarised, light settings) on 32 vCPUs (AMD EPYC).", "The learned potential PET-OMat, finite-difference Hessian to precondition DFT's relaxation (80 atoms): 11 s on 4 vCPUs (AMD EPYC).", "VASP, vdW-DF2 relaxation (80 atoms, 2×2×2 k-mesh, 5 steps): 19 min on 32 vCPUs (AMD EPYC).", "VASP, vdW-DF2 single point with band energies (80 atoms, 3×3×3 k-mesh, bands at 10 k-points): 11 min on 32 vCPUs (AMD EPYC).", "Together these used 23 vCPU-hours."]}}